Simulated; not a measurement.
{"formula": "Zr2In3", "space_group": "Fdd2", "property": "relaxed structure and formation energy", "method": {"name": "r²SCAN", "program": "dft", "known_error": "On alloys and other crystals with few anions or none in our tests, it missed measured formation enthalpies by 0.05 eV per atom and volumes by 1.5% on average. Its competing phases and elements may have used any of our builds. Put on one zero, their energies agreed within 0.13 meV per atom in nine of ten, but about one magnetic run in fifty ended in another state."}, "notes": ["A learned potential took the relaxation's first steps, and DFT finished it. No distortion of lower symmetry was looked for, except any that an order of spins or orbitals brings, so the crystal may be unstable against one.", "The hull is built from a list of measured and predicted phases of these elements, in the same method. Most of those were relaxed by a learned potential and then loosely by DFT, which in a few left the potential's cell as it was.", "In our tests the cohesive energies of 22 transition metals missed by 0.4 eV per atom on average, and a compound carries its elements' errors in proportion.", "The states at the Fermi level are averaged over about 0.1 eV.", "A label such as In1 counts that element's sites, in the structure's order.", "The formation energy is relative to ω-Zr (lower in r²SCAN than its usual form) and tetragonal In."], "structure": {"cell": {"a": 10.306, "b": 14.66, "c": 5.898}, "sites": [["Zr", "16b", 0.0559, 0.1979, 0], ["In", "8a", 0, 0, 0.0979], ["In", "16b", 0.0624, 0.109, 0.5197]], "relaxed_in": "r²SCAN", "before_relaxation": {"source": "a calculated one from the Alexandria database", "space_group": "Fdd2", "cell": {"a": 10.372, "b": 14.733, "c": 5.917}, "sites": [["Zr", "16b", 0.0539, 0.1981, 0], ["In", "8a", 0, 0, 0.0938], ["In", "16b", 0.0618, 0.1084, 0.5214]]}}, "values": {"formation_energy_eV_per_atom": -0.386, "energy_above_hull_meV_per_atom": 34, "cohesive_energy_eV_per_atom": 4.1, "band_gap_eV": 0.0, "states_at_fermi_level_per_eV_per_atom": 0.43, "unenhanced_sommerfeld_coefficient_mJ_per_K2_per_mol_of_atoms": 1.0, "density_g_per_cm3": 7.86, "volume_Å3_per_atom": 22.28, "magnetic_order": "none", "dimensions_of_bonding": 3, "is_polar": true, "nearest_neighbours_Å": {"Zr–In": 2.97, "In–In": 3.01}, "neighbours": {"Zr": "9 In at 2.97 to 3.37 Å and 4 Zr (2 at 3.52 and 2 at 3.66 Å)", "In1": "6 Zr (2 at 2.97, 2 at 3.01 and 2 at 3.37 Å) and 4 In (2 at 3.01 and 2 at 3.03 Å)", "In2": "5 In (3 at 3.01, 1 at 3.03 and 1 at 3.44 Å) and 6 Zr at 3.04 to 3.33 Å"}, "lowest_mixture_of_other_formulas": [{"formula": "ZrIn2", "space_group": "I4_1/amd", "share_of_atoms": 0.6, "formation_energy_eV_per_atom": -0.4, "structure_is_from": "the Materials Project"}, {"formula": "ZrIn", "space_group": "P4/mmm", "share_of_atoms": 0.4, "formation_energy_eV_per_atom": -0.434, "structure_is_from": "the Materials Project"}], "energy_above_that_mixture_meV_per_atom": 28}, "notes_on_the_results": {"notes": ["The crystal lies 34 meV per atom above another structure of this formula, one from Alexandria in space group P4/m. That structure has a formation energy of −0.420 eV per atom and 22.2 Å³ per atom, and is listed with 10 atoms in its primitive cell. On its own mesh of k-points, that structure's gap is zero in r²SCAN.", "The relaxed crystal is itself among the listed phases, one built by analogy.", "No lower state came from starting with parallel spins."]}, "run_times": {"relaxation_and_ground_state": ["The learned potential PET-MAD, first guess at the structure, which DFT may not use (10 atoms): 17 s on 4 vCPUs (AMD EPYC).", "r²SCAN single point, 5 runs (10 atoms): from 14 s (144 k-points, light settings) to 53 s (480 k-points) on 4 vCPUs (Intel Xeon), summing to 2.6 min.", "r²SCAN relaxation (10 atoms, 240 k-points, 5 steps): 16 s on 16 vCPUs (Intel Xeon).", "r²SCAN single point with band energies (10 atoms, 240 k-points, bands at 195 k-points): 40 s on 16 vCPUs (AMD EPYC).", "Together these used 27 vCPU-minutes."]}}